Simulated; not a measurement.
{"formula": "YCuSnS3", "space_group": "Cmcm", "property": "band gap under pressure", "method": {"name": "r²SCAN, from cells of slightly less and more volume with the shape and atoms relaxed, at 0 K", "program": "dft", "known_error": "In our tests of r²SCAN on nine mostly stiff crystals without moments, the gap's dE/d ln V was on average 1.0 eV from the measured one and its dE/dP 7 meV per GPa, though a soft crystal's error per GPa can be many times that."}, "notes": ["The slopes leave out spin–orbit coupling, which can change them.", "The remaining notes are on the crystal's structure and ground state.", "r²SCAN puts Cu's and Ag's filled d levels too high, so such a compound's gap is typically 0.6 to 1.1 eV too narrow, and can close."], "caution": "Some of these results are doubtful; see the notes after them.", "structure": {"cell": {"a": 3.881, "b": 12.822, "c": 10.235}, "sites": [["Y", "4a", 0, 0, 0], ["Cu", "4c", 0, 0.4719, 0.25], ["Sn", "4c", 0, 0.7569, 0.25], ["S", "4c", 0, 0.0794, 0.25], ["S", "8f", 0, 0.361, 0.0722]], "relaxed_in": "r²SCAN", "starting_structure": "a calculated one from the Open Quantum Materials Database"}, "values": {"gap_slope_with_pressure_meV_per_GPa": null, "gap_slope_with_log_volume_eV": null, "least_direct_gap_slope_with_log_volume_eV": null, "hydrostatic_bulk_modulus_GPa": 59.3}, "ground_state": {"method": "r²SCAN", "program": "dft", "energy_above_hull_meV_per_atom": 50, "band_gap_eV": 1.48, "band_gap_with_spin_orbit_eV": 1.45, "magnetic_order": "none"}, "notes_on_the_results": {"notes": ["With 2% less and more volume (steps of 0.02 in ln V), and the shape and atoms relaxed, the pressure changes by +1.25 and −1.13 GPa, which is a bulk modulus of 59.3 GPa. Each 1% of volume changes a by 0.22%, b by 0.42% and c by 0.35%.", "The r²SCAN gap changes by −46 meV when squeezed and by +37 meV when stretched. Those make no single slope. The squeezed side alone gives a dE/d ln V of 2.28 eV and the stretched side 1.84, and neither counts as a result.", "The least direct gap changes by +20 meV when squeezed and by −39 meV when stretched. Those make no single slope. The squeezed side alone gives a dE/d ln V of −0.99 eV and the stretched side −1.93, and neither counts as a result.", "A small strain leads to a lower energy, so the structure may be unstable, and these results are for it with its symmetry kept."]}, "run_times": {"this_property": ["r²SCAN relaxation in a fixed cell, 6 runs (12 atoms, 180 k-points): from 6 s (1 step) to 20 s (4 steps) on 16 vCPUs, summing to 68 s.", "r²SCAN single point with band energies, 3 runs (12 atoms, 48 k-points): from 13 s to 14 s (both of those: bands at 32 k-points) on 4 vCPUs (Intel Xeon), summing to 40 s.", "Together these used 21 vCPU-minutes."]}}